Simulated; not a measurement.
{"formula": "AuAlTe2", "space_group": "P4_2/m", "property": "point defect", "of": {"defect": "Al on Te's site"}, "method": {"name": "HSE06 supercell at one k-point, with the atoms held where r²SCAN+rVV10 left them after a search in PBEsol, and corrected for its size", "program": "VASP 6.6.1, with our DFT code for the band gap and the permittivities, and pydefect 0.10.1 for the correction"}, "notes": ["Charges from +3 to −3 were calculated, in a supercell of 48 atoms whose images lie 11.1 Å apart. There, at one mean-value k-point, away from Γ, VASP relaxed 23 defect structures with PBEsol, and then, with r²SCAN+rVV10, the best at each charge that the defect held. A relaxation stops, often at its first step in the second functional, once it is predicted to gain under 4 meV more in the first or 8 meV in the second, and that gain is counted. One that runs out of steps may have up to 50 meV left. The size correction (after Kumagai and Oba) uses a static permittivity of 7.0 to 8.6 by axis.", "The remaining notes are on the crystal's structure and ground state.", "The gap in r²SCAN+rVV10 is typically 20 to 30% too narrow, by our tests."], "caution": "Some of these results are doubtful; see the notes after them.", "structure": {"cell": {"a": 6.32, "c": 6.654}, "sites": [["Au", "2c", 0, 0.5, 0], ["Al", "2e", 0, 0, 0.25], ["Te", "4j", 0.2675, 0.19, 0]], "relaxed_in": "r²SCAN+rVV10", "starting_structure": "a calculated one from the Alexandria database"}, "values": {"host_band_gap_eV": 2.42, "stable_charges": [3, 1, -1, -2, -3], "further_charges_may_be_stable": true, "transition_levels": [{"charges": "+3/+1", "above_valence_band_eV": 0.15, "below_conduction_band_eV": 2.27}, {"charges": "+1/-1", "above_valence_band_eV": 1.17, "below_conduction_band_eV": 1.25}, {"charges": "-1/-2", "above_valence_band_eV": 2.3, "below_conduction_band_eV": 0.12}, {"charges": "-2/-3", "above_valence_band_eV": 2.3, "below_conduction_band_eV": 0.12}]}, "ground_state": {"method": "r²SCAN+rVV10", "program": "our DFT code", "energy_above_hull_meV_per_atom": 64, "magnetic_order": "none"}, "notes_on_the_results": {"notes": ["From another starting structure this defect rearranged the whole cell, so a lower form exists, its energies are upper limits, and its levels may be wrong.", "VASP then ran HSE06 on seven of the defect's structures and on the perfect cell, with the atoms held. Those are the states that were stable in r²SCAN or might become so, and the hybrid hasn't tested any other charge. The valence-band top is the perfect cell's highest level, moved by r²SCAN's step from its k-point to the true top, and the gap of 2.4 eV is HSE06's by our DFT code. These values leave out spin–orbit coupling, which narrows the ground state's gap by 0.07 eV.", "As the Fermi level rises through the gap, the defect's charge goes from +3 to +1, then −1, then −2, then −3. (+3/+1) lies 0.15 eV above the valence-band top and 2.27 eV below the conduction-band bottom. It takes more than one electron at once (negative U), and there the charge +2 lies 0.13 eV higher. (+1/−1) lies 1.17 eV above the valence-band top and 1.25 eV below the conduction-band bottom. It takes more than one electron at once (negative U), and there the charge 0 lies 0.22 eV higher. (−1/−2) lies 2.30 eV above the valence-band top and 0.12 eV below the conduction-band bottom. (−2/−3) lies 2.30 eV above the valence-band top and 0.12 eV below the conduction-band bottom.", "Counting from the valence-band top, the study from r²SCAN+rVV10's energies, in the same gap, has (+3/+1) at 0.14 eV; (+1/−1) at 1.15 eV; (−1/−2) at 2.13 eV; (−2/−3) at 2.18 eV.", "At a charge of −3, it has 4 Au at 2.46 to 2.56 Å and 2 Al at 2.77 to 2.95 Å, where Te had 1 Au at 2.59 Å and 2 Al at 2.66 Å, and lies 0.9 Å off the site, and 3 Au atoms have moved 1.3 to 1.7 Å towards the defect's site. At a charge of −2, with one unpaired electron and 80% of the atoms' spin on three Te, four Au and one Al, it has 4 Au at 2.47 Å and 2 Al at 2.90 Å, where Te had 1 Au at 2.59 Å and 2 Al at 2.66 Å, and lies 0.8 Å off the site, and 3 Au atoms have moved 1.3 to 1.8 Å towards the defect's site. At a charge of −1, it has 3 Au at 2.40 to 2.47 Å and 2 Al at 2.90 Å, where Te had 1 Au at 2.59 Å and 2 Al at 2.66 Å, and lies 0.7 Å off the site, and 2 Au atoms have moved 1.5 Å towards the defect's site. At a charge of +1, it has 3 Au at 2.52 Å, where Te had 1 Au at 2.59 Å and 2 Al at 2.66 Å (of which 2 Al are now 3.52 Å away), and lies 0.4 Å off the site, and 3 Au atoms have moved 1.1 to 1.3 Å off their sites. At a charge of +3, it has 4 Au at 2.54 to 2.58 Å, where Te had 1 Au at 2.59 Å and 2 Al at 2.66 Å (of which 2 Al are now 3.12 Å away), and lies 2.0 Å off the site, and 3 Au atoms have moved 1.5 to 1.8 Å off their sites.", "At a charge of +2, +1 and −1 at least one starting structure didn't settle, or rearranged the whole cell, and is left out. That near the valence-band top, and at so high a charge, (+3/+1) may not lie in the gap at all, given the error of the correction for the cell's size. That near the conduction-band bottom, and at so high a charge, (−1/−2) and (−2/−3) may not lie in the gap at all, given the error of the correction for the cell's size.", "No charge more positive than +3 was calculated, though it may reach one, so a level may be missing. At a charge of +3 it has moved so far that it is really an interstitial beside a vacancy. Only the nearest neighbours are listed, so longer bonds may be left out.", "The charge −2 is stable by only 0.01 eV, which is within this method's error, so it may not be stable at all. HSE06 often makes so wide a gap too narrow, by a few tenths of an eV or, in the widest, by over 2 eV, so levels may lie further from one edge or both than is given, and one just inside the true gap may be missed.", "The remaining notes are on the crystal's structure and ground state.", "Another structure of this formula, one from OQMD in space group Ibam, lies 56 meV per atom below the crystal."], "on_the_method": {"known_error": "This sort of defect wasn't checked systematically, but donors' levels deeper than 0.1 eV were 0.3 eV from measured ones on average, and anion vacancies' 0.5 eV."}}, "run_times": {"this_property": ["Our DFT code, r²SCAN single point, 2 runs (8 atoms): 6 s (36 k-points) and 13 s (144 k-points) on 4 vCPUs (AMD EPYC).", "Our DFT code, r²SCAN single point with band energies, 5 runs (8 atoms): from 7 s (36 k-points, bands at 15 k-points) to 17 s (5×5×5 k-mesh, bands at 4 k-points) on 4 vCPUs, summing to 57 s.", "Our DFT code, HSE06 single point with band energies (8 atoms, 32 k-points, bands at 1 k-point): 31 s on 16 vCPUs (AMD EPYC).", "Our DFT code, r²SCAN DFPT Γ-point phonons, permittivity and Born charges with their ground state (8 atoms, 54 k-points, further k-points of its own for the field's response): 28 s on 16 vCPUs (AMD EPYC).", "pydefect, finite-size charge corrections, 32 runs: 2 to 4 s each on 4 vCPUs (AMD EPYC), summing to 77 s.", "Its runs, timed or not, include those on the perfect crystal, and the semilocal search for the defect's structures."]}}